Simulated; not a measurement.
{"formula": "AuZn", "space_group": "I4_1/amd", "property": "Mössbauer parameters", "of": {"nucleus": "197Au"}, "method": {"name": "r²SCAN", "program": "dft", "known_error": "Those of linear gold(I) were 11 to 38% too small, and those of square-planar gold(III) up to 1.9 mm/s off, most of all where the measured one is near zero."}, "notes": ["Spin–orbit coupling is left out, which can move the gradients at and beside Au. In our tests it moved some heavy elements' by next to nothing, and Bi's in Bi₂Se₃ by over half."], "values": {"sites": {"Au": {"isomer_shift_mm_per_s": null, "quadrupole_splitting_mm_per_s": -1.22, "Vzz_1e21_V_per_m2": -11.5, "asymmetry": 0, "Vzz_axis": "along c"}}}, "structure": {"origin_choice": 2, "cell": {"a": 3.824, "c": 8.561}, "sites": [["Au", "4a", 0, 0.75, 0.125], ["Zn", "4b", 0, 0.25, 0.375]], "relaxed_in": "r²SCAN", "starting_structure": "a calculated one from the Alexandria database"}, "ground_state": {"method": "r²SCAN", "program": "dft", "energy_above_hull_meV_per_atom": 12, "magnetic_order": "none"}, "notes_on_the_results": {"notes": ["The parameters are for atoms at rest. Velocities are for the γ ray of 77.3 keV. The splitting has the sign of eQVzz, for the ground level's tabulated quadrupole moment Q of +547 mb (Stone, IAEA, INDC(NDS)-0833, 2021).", "At Au the isomer shift comes out as +1.34 mm/s.", "By Löwdin's projections in the DFT code, Au's d orbitals hold 9.77 electrons, and dxy + dx²−y² − (dxz + dyz)/2 − dz² is 0.00, with z along the axis of Vzz. These counts move charge from anions to cations, so they compare only between sites with like neighbours, and to about 0.03 electron. A positive imbalance makes Vzz more positive, but uneven p orbitals, which aren't counted, often outweigh it.", "The isomer shift is against a source in Pt, from the density at the nucleus by a straight line that is fitted to the measured shifts of 12 sites. It misses those by nearly a fifth of their range, so the shift isn't given as a value.", "The remaining notes are on the crystal's structure and ground state.", "The crystal lies 12 meV per atom above another structure of this formula, one built by analogy with a form of AuBe, in space group P2_13."]}, "run_times": {"this_property": ["r²SCAN single point with electric field gradients (4 atoms, 16,200 k-points): 59 s on 4 vCPUs (Intel Xeon).", "r²SCAN single point with electric field gradients on a coarser k-mesh as a check (4 atoms, 6,615 k-points): 26 s on 4 vCPUs (Intel Xeon).", "r²SCAN single point (4 atoms, 3,456 k-points): 20 s on 4 vCPUs (Intel Xeon).", "Together these used 7.0 vCPU-minutes."]}}